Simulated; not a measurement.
{"formula": "CoAl2S4", "space_group": "Fd-3m", "property": "refractive index and optical absorption", "method": {"name": "r²SCAN by independent particles, moved to HSE06's gap, without excitons, local fields, phonons or spin–orbit coupling", "program": "dft", "known_error": "We have no test on magnets, and in our tests on 54 other crystals with direct gaps over 1.2 eV, it missed the refractive index measured below the gap by 3% on average."}, "notes": ["HSE06 can open a false gap in a magnetic chalcogenide, pnictide or intermetallic compound of V, Cr, Fe, Co or Ni that is really a metal, or make a real gap far too wide: in one of our tests three times the measured one.", "The onsets share the error of HSE06's gap. In our tests on 44 magnetic insulators of 3d metals, HSE06 missed the measured gap, mostly an edge of absorption, by 0.7 eV on average, and was usually too wide.", "The remaining notes are on the crystal's structure and ground state.", "r²SCAN can choose the wrong magnetic order, or give one to a crystal that really has none."], "caution": "Some of these results are doubtful; see the notes after them.", "values": {"refractive_index_at_long_wavelengths": 2.46, "electronic_permittivity": 6.03, "refractive_index_at_589_nm": 2.6, "abbe_number": null, "onset_of_direct_absorption_at_1_per_μm_eV": 2.89, "onset_above_band_gap_eV": 0.52, "onset_of_direct_absorption_at_10_per_μm_eV": 3.11, "direct_absorption_at_589_nm_per_μm": 0, "efficiency_of_an_ideal_solar_cell_0.5_μm_thick_by_direct_absorption_percent": 4.8}, "structure": {"origin_choice": 2, "cell": {"a": 9.968}, "sites": [["Co", "8a", 0.125, 0.125, 0.125], ["Al", "16d", 0.5, 0.5, 0.5], ["S", "32e", 0.2582, 0.2582, 0.2582]], "relaxed_in": "r²SCAN", "starting_structure": "a guess, made by putting other elements into another crystal's structure, and relaxing or resizing it with learned potentials"}, "ground_state": {"method": "r²SCAN", "program": "dft", "energy_above_hull_meV_per_atom": 0, "magnetic_order": "antiferromagnetic"}, "notes_on_the_results": {"notes": ["Every transition is moved up by 1.38 eV, which makes the least direct gap 2.65 eV, as in HSE06. The band gap in HSE06 is 2.37 eV, and without phonons nothing is absorbed between the two.", "The transition across r²SCAN's least direct gap is forbidden or nearly so: its Kane energy 2|p|²/m is under 0.01 eV. The first transition at that point whose mean Kane energy is 1 eV or more lies 1.19 eV higher.", "Some polarisation reaches 1 per μm at 2.86 eV, and at 2.98 eV all of them do, a spread of 0.12 eV.", "Up to 10 eV, the mean ε₂, smoothed by 0.1 eV, has peaks of 3.9 at 4.3 eV, 2.7 at 5.3 eV and 12 at 8.4 eV.", "The mean index rises by 0.1491 from 656 to 486 nm, for an Abbe number of 10.7, which doesn't count, since the crystal absorbs at or near those wavelengths.", "Sunlight (AM1.5G) offers 8.0 mA/cm² above the band gap of 2.37 eV, of which a film 500 nm thick on a mirror, with no reflection at its front, absorbs 2.6 by direct transitions. With only the radiative loss of a perfect absorber with that gap, a film's efficiency would be 4.8%. That is as uncertain as the absorption near the edge.", "The shift exceeds the gap that it corrects, so the strength of the absorption near the edge is uncertain. Where that absorption is strong, the index is uncertain too, even at long wavelengths. In a magnet one shift for all transitions is crude, and those within an ion's own shell, which colour many such crystals, are missing. Its magnetic order, with its orbitals, has less symmetry than the given structure, and so adds to any difference between polarisations. Domains, or warmth, would average that part out.", "The order of its spins splits polarisations that the given structure makes alike, so the spread of the onsets is unsure, and the birefringence may owe something to that order.", "The remaining notes are on the crystal's structure and ground state.", "Without a U, the gap in r²SCAN of a compound with moments on an open d shell can be several times too narrow."]}, "run_times": {"this_property": ["HSE06 single point with band energies (28 atoms, 3×3×3 k-mesh, bands at 11 k-points, spin-polarised): 66 s on 16 vCPUs (AMD EPYC).", "r²SCAN single point with independent-particle optics (28 atoms, 96 k-points, 48-point k-mesh for the optics, 213 bands, k·p interpolation between the k-points, spin-polarised): 76 s on 16 vCPUs (AMD EPYC).", "r²SCAN single point with independent-particle optics (28 atoms, 96 k-points, 1 k-point for the optics, 58 empty bands, spin-polarised): 60 s on 16 vCPUs (AMD EPYC).", "Together these used 54 vCPU-minutes."]}}